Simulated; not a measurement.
{"material": "amorphous Sc₀.₈Ti₀.₂O₁.₆ on GaN", "family": "amorphous insulators on GaN and silicon carbide", "design": {"channel": "GaN", "host": "Sc", "guest": "Ti", "share": 0.2, "nitrogen": 0}, "what": "one cell of amorphous Sc₀.₈Ti₀.₂O₁.₆", "formula": "Sc32Ti8O64", "method": "Quenched from the melt with the learned potential PET-MAD, which also gave the vibrations, and relaxed with its cell in r²SCAN (our DFT code). The gap with vibrations is from one snapshot, so its difference from the gap at rest is noisy. A gap is at Γ. It passes over one filled level for every 20 anions, and up to as many empty ones that are spread over fewer than ten atoms. The optical permittivity is from r²SCAN in VASP.", "check_against_measurements": {"summary": "Barriers for holes were compared with 18 photoemission values from three groups, mostly of simple oxides on GaN. A change of insulator within one group's values was 0.63 eV off, against 1.03 eV for predicting no change, but among the metal oxides alone it was hardly better than predicting no change. Barriers for electrons failed the same check (1.6 eV off, no better than no change), and oxynitrides, the interface's own dipole and the other properties are unchecked.", "properties": {"barrier for holes": {"bar": "missed, with an error in a change of 0.63 eV, where 0.5 was allowed and predicting no change gives 1.03", "least_change_taken_as_resolved": "0.65 eV"}}, "failed": {"barrier for electrons": "an error in a change of 1.63 eV, against a bar of 0.50 and 1.60 for predicting no change"}}, "known_limit": "Against 12 measured cases on GaN and SiC, ten of this method's conduction edges were within about 0.8 eV, as often high as low. MgO's was about 3 eV too low, and that of an oxide of Al and Ti 1.5 eV too high. So a change in the barrier for electrons between insulators was no better than predicting none.", "caveats": ["By our own rule, a cell is partly crystallised if its cations' strongest Bragg peak is over half a perfect crystal's. Glassy ones have 0.15 to 0.4 of it, and some lie between.", "The hybrid's gaps of these glasses can miss those of real films by about 2 eV either way. Silica's is 9.9 eV against a measured 8.9 (Afanas'ev and Stesmans, 2000), and MgO's barriers on GaN are 2.3 eV for holes and 0.1 for electrons, against a measured 1.2 and 2.8 (Supardan and colleagues, 2019)."], "quench_ps": 13.8, "partly_crystallised": false, "density_g_cm3": 3.474, "optical_permittivity_zz": 4.104, "gap_ev": {"r2scan": 4.019, "hse06": 5.283, "dielectric_dependent_pbe0": 5.993, "dielectric_dependent_pbe0_with_vibrations": 5.861}, "cations": {"Sc": {"anions_around": 5.812, "median_bond_angstrom": 2.11}, "Ti": {"anions_around": 4.875, "median_bond_angstrom": 1.859}}, "largest_force_left_ev_angstrom": 0.035, "structure_from_learned_potential": {"lattice_angstrom": [[11.062, 0.0, 0.0], [0.0, 11.062, 0.0], [0.0, 0.0, 11.062]], "sites_fractional": [["O", 0.162, 0.5912, 0.8825], ["O", 0.0751, 0.6266, 0.6271], ["O", 0.6072, 0.618, 0.632], ["O", 0.6347, 0.8556, 0.6281], ["O", 0.9877, 0.5136, 0.2561], ["O", 0.4071, 0.9582, 0.2387], ["Ti", 0.7717, 0.181, 0.6068], ["Ti", 0.0999, 0.4571, 0.5593], ["Sc", 0.7163, 0.724, 0.739], ["O", 0.3834, 0.1632, 0.4552], ["Sc", 0.4895, 0.9211, 0.0459], ["O", 0.6487, 0.6348, 0.8985], ["O", 0.086, 0.9157, 0.1679], ["Sc", 0.0063, 0.6351, 0.8026], ["Sc", 0.9965, 0.9319, 0.6961], ["O", 0.76, 0.5698, 0.4418], ["Sc", 0.8709, 0.3951, 0.3494], ["Ti", 0.9141, 0.2861, 0.0777], ["O", 0.8772, 0.0574, 0.5851], ["O", 0.4033, 0.9086, 0.5071], ["Sc", 0.6503, 0.5798, 0.2903], ["Sc", 0.002, 0.8434, 0.0113], ["Sc", 0.2474, 0.9873, 0.1364], ["O", 0.8357, 0.8911, 0.0826], ["O", 0.9068, 0.4432, 0.0261], ["O", 0.9472, 0.4575, 0.513], ["Sc", 0.0427, 0.9051, 0.3409], ["O", 0.3942, 0.301, 0.1892], ["O", 0.0838, 0.6766, 0.1116], ["O", 0.111, 0.4037, 0.7223], ["Sc", 0.5159, 0.7491, 0.5296], ["O", 0.5201, 0.6976, 0.3595], ["O", 0.2369, 0.7786, 0.3599], ["O", 0.0144, 0.7333, 0.398], ["Ti", 0.4111, 0.4695, 0.1898], ["O", 0.5736, 0.337, 0.9938], ["Sc", 0.5428, 0.2016, 0.1155], ["O", 0.0318, 0.8115, 0.8228], ["O", 0.2014, 0.01, 0.9521], ["Sc", 0.2515, 0.4367, 0.8475], ["O", 0.5907, 0.1609, 0.2891], ["O", 0.7922, 0.3091, 0.71], ["O", 0.9217, 0.2626, 0.2344], ["Sc", 0.7207, 0.9419, 0.2211], ["Sc", 0.4988, 0.0322, 0.3832], ["Sc", 0.4621, 0.2275, 0.6198], ["Sc", 0.9093, 0.6507, 0.5233], ["O", 0.3722, 0.6545, 0.5968], ["O", 0.3441, 0.3585, 0.6827], ["O", 0.5148, 0.171, 0.7875], ["Sc", 0.4631, 0.5055, 0.6663], ["O", 0.4972, 0.4624, 0.3274], ["Sc", 0.1294, 0.6276, 0.2947], ["Sc", 0.5995, 0.9891, 0.7477], ["O", 0.1648, 0.0387, 0.4233], ["O", 0.2406, 0.2388, 0.8728], ["O", 0.0614, 0.2351, 0.0158], ["O", 0.4664, 0.9405, 0.8644], ["O", 0.5578, 0.3725, 0.5579], ["O", 0.6107, 0.4305, 0.7826], ["O", 0.2021, 0.153, 0.2011], ["O", 0.7936, 0.2091, 0.9952], ["Sc", 0.6741, 0.2668, 0.8512], ["Sc", 0.2472, 0.6406, 0.0338], ["O", 0.7125, 0.4051, 0.2665], ["O", 0.9033, 0.684, 0.9673], ["O", 0.6204, 0.1058, 0.5691], ["Ti", 0.5528, 0.5018, 0.9281], ["O", 0.8666, 0.9426, 0.3438], ["Sc", 0.7309, 0.4612, 0.6175], ["Ti", 0.9287, 0.5805, 0.111], ["O", 0.3325, 0.8068, 0.0762], ["Ti", 0.0858, 0.113, 0.9017], ["O", 0.6031, 0.814, 0.1353], ["O", 0.3964, 0.1107, 0.0399], ["O", 0.7371, 0.0977, 0.7881], ["O", 0.7834, 0.6362, 0.1679], ["Sc", 0.7284, 0.7432, 0.0214], ["O", 0.6348, 0.9161, 0.3805], ["O", 0.4103, 0.537, 0.8502], ["Sc", 0.2137, 0.7085, 0.5339], ["O", 0.2771, 0.4411, 0.0363], ["Sc", 0.6053, 0.3179, 0.3811], ["O", 0.6348, 0.0415, 0.0752], ["O", 0.7112, 0.869, 0.8658], ["O", 0.1906, 0.5404, 0.4461], ["O", 0.9593, 0.0099, 0.9197], ["O", 0.7705, 0.2896, 0.476], ["Sc", 0.1855, 0.2419, 0.6792], ["Sc", 0.3634, 0.0882, 0.8582], ["Sc", 0.781, 0.0224, 0.9533], ["Sc", 0.7709, 0.93, 0.5021], ["O", 0.3121, 0.0961, 0.6709], ["Sc", 0.3882, 0.7684, 0.2595], ["O", 0.1484, 0.2964, 0.506], ["O", 0.0738, 0.1074, 0.7354], ["O", 0.8415, 0.5928, 0.7024], ["O", 0.5215, 0.5499, 0.0991], ["Ti", 0.2683, 0.9894, 0.5473], ["Sc", 0.2598, 0.2593, 0.0664], ["O", 0.8727, 0.8155, 0.6071], ["Sc", 0.2283, 0.2013, 0.3699], ["O", 0.3006, 0.5977, 0.2128], ["O", 0.1599, 0.8817, 0.6072]]}, "structure_after_r2scan": {"lattice_angstrom": [[11.107, -0.194, -0.208], [-0.194, 11.148, -0.008], [-0.208, -0.008, 10.99]], "sites_fractional": [["O", 0.1599, 0.5814, 0.8848], ["O", 0.0749, 0.6184, 0.6338], ["O", 0.6055, 0.6183, 0.6307], ["O", 0.6432, 0.8558, 0.6244], ["O", 0.9816, 0.5124, 0.2537], ["O", 0.4112, 0.9564, 0.2431], ["Ti", 0.7579, 0.1843, 0.5984], ["Ti", 0.0946, 0.4511, 0.5601], ["Sc", 0.7201, 0.724, 0.7376], ["O", 0.3727, 0.1593, 0.4559], ["Sc", 0.4928, 0.9233, 0.0481], ["O", 0.6525, 0.6328, 0.8939], ["O", 0.0932, 0.9129, 0.1692], ["Sc", 0.005, 0.63, 0.8077], ["Sc", 0.0108, 0.9221, 0.7087], ["O", 0.7575, 0.5731, 0.4412], ["Sc", 0.8575, 0.3951, 0.3448], ["Ti", 0.9198, 0.2901, 0.0724], ["O", 0.8632, 0.0688, 0.5744], ["O", 0.4115, 0.9127, 0.5175], ["Sc", 0.648, 0.5893, 0.2871], ["Sc", 0.0026, 0.8438, 0.0132], ["Sc", 0.2541, 0.9883, 0.1392], ["O", 0.8403, 0.8938, 0.0802], ["O", 0.9061, 0.445, 0.0177], ["O", 0.9422, 0.4558, 0.5089], ["Sc", 0.0516, 0.8901, 0.3421], ["O", 0.4152, 0.3098, 0.1793], ["O", 0.0809, 0.675, 0.113], ["O", 0.1091, 0.3943, 0.7223], ["Sc", 0.5132, 0.7486, 0.5338], ["O", 0.5274, 0.7126, 0.3605], ["O", 0.2392, 0.7764, 0.3648], ["O", 0.0253, 0.7209, 0.4066], ["Ti", 0.4106, 0.4767, 0.182], ["O", 0.5892, 0.3407, 0.9923], ["Sc", 0.5564, 0.2055, 0.1163], ["O", 0.0501, 0.8037, 0.8324], ["O", 0.2004, 0.0152, 0.9563], ["Sc", 0.2515, 0.4337, 0.8494], ["O", 0.581, 0.1719, 0.2935], ["O", 0.7845, 0.3106, 0.7056], ["O", 0.9129, 0.2672, 0.2308], ["Sc", 0.7287, 0.9384, 0.22], ["Sc", 0.5048, 0.0396, 0.3898], ["Sc", 0.4556, 0.229, 0.6206], ["Sc", 0.9115, 0.6463, 0.5267], ["O", 0.3706, 0.6546, 0.6], ["O", 0.3392, 0.3564, 0.6818], ["O", 0.5121, 0.1736, 0.7903], ["Sc", 0.4582, 0.5045, 0.6648], ["O", 0.4906, 0.4821, 0.3284], ["Sc", 0.1312, 0.6194, 0.2971], ["Sc", 0.5937, 0.9861, 0.7423], ["O", 0.1613, 0.0283, 0.424], ["O", 0.2434, 0.2381, 0.8753], ["O", 0.0636, 0.2341, 0.017], ["O", 0.4648, 0.9432, 0.8651], ["O", 0.5456, 0.3771, 0.554], ["O", 0.6082, 0.4294, 0.7784], ["O", 0.2134, 0.1546, 0.2022], ["O", 0.8008, 0.2077, 0.9884], ["Sc", 0.6751, 0.2666, 0.8476], ["Sc", 0.242, 0.6452, 0.0355], ["O", 0.6982, 0.4123, 0.2612], ["O", 0.8992, 0.6875, 0.9631], ["O", 0.6012, 0.1135, 0.5706], ["Ti", 0.5592, 0.4981, 0.9255], ["O", 0.8762, 0.9185, 0.3454], ["Sc", 0.7223, 0.4611, 0.6152], ["Ti", 0.9248, 0.581, 0.108], ["O", 0.3315, 0.8099, 0.0758], ["Ti", 0.0851, 0.113, 0.9032], ["O", 0.6081, 0.8146, 0.1343], ["O", 0.404, 0.1099, 0.0435], ["O", 0.7301, 0.097, 0.785], ["O", 0.7839, 0.638, 0.1646], ["Sc", 0.7282, 0.7455, 0.0192], ["O", 0.6462, 0.9393, 0.3784], ["O", 0.4132, 0.5292, 0.8496], ["Sc", 0.2091, 0.7051, 0.5402], ["O", 0.2768, 0.4402, 0.0407], ["Sc", 0.5852, 0.3321, 0.3751], ["O", 0.6431, 0.044, 0.0805], ["O", 0.7058, 0.8689, 0.8655], ["O", 0.1884, 0.5351, 0.4511], ["O", 0.9592, 0.0005, 0.9073], ["O", 0.7523, 0.2986, 0.4721], ["Sc", 0.1826, 0.2389, 0.6778], ["Sc", 0.365, 0.0889, 0.8602], ["Sc", 0.7833, 0.0217, 0.9496], ["Sc", 0.7826, 0.9238, 0.5011], ["O", 0.3086, 0.0963, 0.6726], ["Sc", 0.3866, 0.771, 0.2633], ["O", 0.1381, 0.2917, 0.5054], ["O", 0.0748, 0.1024, 0.7357], ["O", 0.84, 0.5916, 0.7016], ["O", 0.5234, 0.5541, 0.0967], ["Ti", 0.2742, 0.9862, 0.5484], ["Sc", 0.2713, 0.2577, 0.0674], ["O", 0.8841, 0.8142, 0.6148], ["Sc", 0.2143, 0.1926, 0.3757], ["O", 0.2992, 0.602, 0.2115], ["O", 0.1668, 0.8776, 0.612]]}, "run_times": ["r²SCAN and HSE06 on the channel's crystal in our DFT code (4 atoms): 11 s on 16 vCPUs (Intel Xeon).", "melt, quench and vibrations of the glass with PET-MAD, 6 runs (104 atoms): 1,713 to 5,032 s each on 4 vCPUs (AMD EPYC).", "r²SCAN relaxation of the glass in our DFT code, 6 runs (104 atoms): 136 to 363 s each on 16 vCPUs (AMD EPYC).", "levels of the glass in our DFT code, once with HSE06 and twice with dielectric-dependent PBE0, 6 runs (104 atoms): 237 to 515 s each on 16 vCPUs (AMD EPYC, Intel Xeon).", "melt and quench of the insulator on the channel with PET-MAD, 10 runs (294 atoms): 732 to 5,197 s each on 16 vCPUs (AMD EPYC, Intel Xeon).", "r²SCAN relaxation of the stack in our DFT code, 10 runs (384 atoms): 395 to 773 s each on 16 vCPUs (AMD EPYC, Intel Xeon)."]}